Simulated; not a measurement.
{"formula": "Mn4CoRu", "space_group": "Cmmm", "property": "orbital make-up of the electronic states", "method": {"name": "r²SCAN, with Löwdin's projections of the states", "program": "our DFT code", "known_error": "In our tests on 61 crystals, our DFT code and VASP agreed within 0.05 eV on a centre and 1 point on a share nine times in ten, but another choice of orbitals often changes a share by 10 to 60% of itself, and typically moves a centre by 0.1 eV, or by 0.3 for an early metal's d and 0.7 for a metal's p."}, "notes": ["Our DFT code projects the states on free atoms' orbitals, made orthogonal by Löwdin's method, and our own script averages over energy, so counts and shares are approximate.", "A shell's centre is the mean energy of the middle 80% of its filled states, over all its element's atoms, and its marks are the means around their 10% and 90% points. Its count includes its share of the bonds, so a formally empty shell has one too.", "Energies are from the Fermi level, and states are counted down to −12 eV. A shell may have gaps between its marks, so its centre is a mean and needn't be a level. Weight in a distant band can pull a mark far out, and the centre too.", "Densities of states are of both spins, and are converged to about 5%, except beside narrow peaks and in dips. Those at the Fermi level are averaged over about 0.1 eV, so beside a steep edge they take in its tail.", "The rest of the states lies in shells that aren't named, such as most elements' outer s, or in no orbital, as between the atoms. Most metals' empty p shells aren't projected on, so their neighbours' counts and shares take in part of that weight.", "The remaining notes are on the crystal's structure and ground state.", "r²SCAN puts the magnetic metals Cr, Fe and Co too low in energy beside many of their compounds, so one that has been made can seem unstable, most of all where that element is among its competing phases.", "r²SCAN can give a metal moments that are too large, or that the real one lacks, and can choose the wrong order.", "r²SCAN's large moments on Mn made several metals' volumes over 5% too large in our tests."], "caution": "The crystal's structure or ground state is in some doubt; see the notes after the results.", "values": {"filled_shells": {"Mn 3d": {"electrons_per_atom": 5.6, "centre_eV": -3.1, "lower_mark_eV": -4.6, "upper_mark_eV": -1.1}, "Co 3d": {"electrons_per_atom": 7.8, "centre_eV": -2.28, "lower_mark_eV": -4.2, "upper_mark_eV": -0.8}, "Ru 4d": {"electrons_per_atom": 7.6, "centre_eV": -2.61, "lower_mark_eV": -4.8, "upper_mark_eV": -0.7}}, "states_at_the_fermi_level_per_eV_per_atom": 0.52, "mean_states_per_eV_per_atom_in_ranges_from_the_fermi_level": {"−1.5 to 0 eV": 1.02, "−0.3 to 0 eV": 0.63, "0 to 0.3 eV": 0.42, "0 to 1.5 eV": 0.91}, "shares_at_the_fermi_level_percent": {"Mn 3d": 39, "Ru 4d": 26, "Co 3d": 18, "the rest": 17}, "states_at_the_fermi_level_per_eV_per_atom_of_its_element": {"Mn 3d": 0.3, "Co 3d": 0.57, "Ru 4d": 0.81}}, "structure": {"cell": {"a": 3.842, "b": 11.18, "c": 3.688}, "sites": [["Mn", "4i", 0, 0.3387, 0], ["Mn", "4j", 0, 0.1588, 0.5], ["Co", "2a", 0, 0, 0], ["Ru", "2c", 0.5, 0, 0.5]], "relaxed_in": "r²SCAN", "starting_structure": "a calculated one from the Alexandria database"}, "ground_state": {"method": "r²SCAN", "program": "our DFT code", "energy_above_hull_meV_per_atom": 80, "magnetic_order": "ferrimagnetic"}, "notes_on_the_results": {"notes": ["Within 1.5 eV of the Fermi level the density of states, per eV and atom and averaged over about 0.1 eV, is highest (1.71) at +1.25 eV. Within 1.5 eV of the Fermi level it is lowest (0.36) at +0.30 eV.", "The remaining notes are on the crystal's structure and ground state.", "The crystal's relaxation moved far from the starting structure.", "The crystal's relaxation began in space group P2/m with 6 atoms in the primitive cell, and ended within 0.03 Å of the higher symmetry of space group Cmmm."]}, "run_times": {"this_property": ["Our DFT code, r²SCAN single point with density of states (6 atoms, 700 k-points, 3,888-point k-mesh for the density of states, spin-polarised): 46 s on 16 vCPUs (AMD EPYC)."]}}